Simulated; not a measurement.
{"formula": "RhP2", "space_group": "P2_1/c", "property": "surface energy and band edges", "of": {"face": "(1 0 0)", "termination": "P, with Rh at 0.60 Å beneath it as cut"}, "method": {"name": "r²SCAN on a slab, with HSE06 for the band edges that are marked so", "program": "dft", "known_error": "In our tests on ten faces, ionisation energies were on average 0.4 eV off in HSE06 and 0.8 in r²SCAN, and up to 1.1 and 1.7 too low (MgO), and seven faces' affinities 0.3 and 0.4 eV off on average, and up to 0.9 and 1.2; the surface energy is untested."}, "notes": ["The band edges are the crystal's own, and leave out the face's states in the gap.", "The cut breaks 11.8 Rh–P (2.40 Å) bonds per nm², for the two new faces together.", "The slab is bare and stoichiometric. A learned potential (PET-OMat) chose its cut and starting positions, from which r²SCAN relaxed it, with its middle held. A reconstruction may have been missed."], "caution": "Some of these results are doubtful; see the notes after them.", "structure": {"cell": {"a": 5.766, "b": 5.81, "c": 5.858, "beta": 112.47}, "sites": [["Rh", "4e", 0.2278, 0.0016, 0.2105], ["P", "4e", 0.1656, 0.1226, 0.813], ["P", "4e", 0.3398, 0.6198, 0.1335]], "relaxed_in": "r²SCAN", "starting_structure": "a calculated one from the Materials Project", "slab": {"atoms": 36, "thickness_A": 16.0, "surface_cell": {"a": 5.81, "b": 5.86, "gamma": 90.0}}}, "values": {"surface_energy_J_per_m2": 1.18, "ionisation_energy_eV": 5.28, "electron_affinity_eV": 4.83, "ionisation_energy_hse06_eV": 5.46, "electron_affinity_hse06_eV": 4.64, "gap_at_face_eV": 0.06, "empty_surface_states_below_conduction_bottom_eV": 0.39, "tensile_surface_stress_averaged_over_directions_N_per_m": 0.9, "outer_atoms_move_out_from_slab_middle_A": {"P": -0.12}}, "ground_state": {"method": "r²SCAN", "program": "dft", "energy_above_hull_meV_per_atom": 0, "magnetic_order": "none"}, "notes_on_the_results": {"notes": ["The band edges in HSE06 rest on its gap for the crystal, of 0.82 eV. In our tests on eight semiconductors of Ru or Ir, HSE06's gaps were 0.3 eV wider than measured on average, and r²SCAN's were the nearer in six.", "The final run, on a finer mesh than the relaxation's, leaves forces of up to 0.09 eV/Å, so the moves are rough.", "The remaining notes are on the crystal's structure and ground state.", "In r²SCAN, a gap as narrow as this crystal's is often half the real one, or less."]}, "run_times": {"this_property": ["The learned potential PET-OMat, first guess at the structure, which DFT may not use (12 atoms): 9 s on 4 vCPUs (AMD EPYC).", "The learned potential PET-OMat, screening and relaxations of candidate slabs, 3 runs (at most 128 atoms): from 29 s (1 face) to 3.5 min (14 faces) on 16 vCPUs, summing to 4.8 min.", "r²SCAN relaxation in a fixed cell, 6 runs (cell with vacuum): from 11 s (24 atoms, 16 k-points, 7 steps) to 77 s (36 atoms, 49 k-points, 4 steps) on 16 vCPUs (AMD EPYC), summing to 3.3 min.", "r²SCAN single point, 6 runs: from 11 s (24 atoms, 9 k-points, cell with vacuum) to 36 s (24 atoms, 25 k-points, cell with vacuum) on 4 vCPUs, summing to 2.2 min.", "r²SCAN single point, 4 runs: from 16 s (36 atoms, 25 k-points, cell with vacuum) to 2.2 min (36 atoms, 100 k-points, cell with vacuum) on 16 vCPUs (AMD EPYC), summing to 4.1 min.", "r²SCAN single point with band energies (36 atoms, 25 k-points, bands at 28 k-points, cell with vacuum): 22 s on 16 vCPUs (AMD EPYC).", "r²SCAN single point with band energies, 2 runs (12 atoms, bands at 1 k-point): 10 s (90 k-points) and 12 s (5×5×5 k-mesh) on 4 vCPUs (AMD EPYC).", "HSE06 single point with band energies (12 atoms, 90 k-points, bands at 7 k-points): 27 s on 16 vCPUs (AMD EPYC).", "HSE06 single point, 2 runs (24 atoms, cell with vacuum): 3.1 min (9 k-points) and 5.4 min (16 k-points) on 16 vCPUs (AMD EPYC).", "Together these used 5.9 vCPU-hours.", "These runs were for 3 cuts of its faces together."]}}